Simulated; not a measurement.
{"fragment": "CH", "formula": "CH", "face": "Rh(111)", "about": "Part of a network of reactions for the thermal atomic layer deposition of Rh on itself. The slab was cut from the crystal at rev-vdW-DF2's lattice (a = 3.811 Å), and is 6.6 Å thick, with its lowest 50% of atoms held. In rev-vdW-DF2's tests of this slab with Cl, CO and an adatom, a finer k-mesh than the energies' moved an energy of adsorption by up to 0.01 eV (0.6%), a wider cell (where the site was the same) by 0.04 eV (2.1%), and more held layers by 0.06 eV (3.0%), where the percentages are of those energies' mean size. The clean slab has no moment in rev-vdW-DF2, but r²SCAN+rVV10 has a magnetic state that is 3 meV an atom lower, which isn't used.", "method": "Plane-wave PAW DFT. rev-vdW-DF2 made the structures and vibrations, from starts that learned potentials proposed, and r²SCAN+rVV10, optB88-vdW and RPBE are single points on those structures. optB88-vdW is close kin to rev-vdW-DF2, so their agreement shows little, and RPBE has no dispersion, so it binds large fragments too weakly. A star marks what is adsorbed. Each fragment is alone in its cell on a clean face, where a film that grows is crowded and rough. Energies are electronic, with no zero-point energy unless they say so. The slab is Rh64, with its lowest 32 atoms held, in a cell of 1.01 nm² by 22.5 Å, with a dipole correction. Its k-mesh is 2×2 shifted for structures and 3×3 shifted for energies, which are extrapolated from a Gaussian smearing of 0.2 eV. Each energy had a search for lower electronic states. rev-vdW-DF2's also tested for a magnet, and the other methods have spin only where it found one. Free molecules and solids were relaxed in rev-vdW-DF2 too, in cells and meshes of their own, and each method has one cutoff for them and the slab. Atoms count as bonded within 1.22 times the sum of their covalent radii plus 0.1 Å, and hollows of different stacking aren't told apart. Wavenumbers are with the slab held still, so by the reduced mass the stretch of a bond to one of its atoms is too low, by up to about half where that atom is much the lighter.", "search": "The learned potential PET-MAD relaxed 32 starts, which were made by docking it at random sites. It then tried 16 changes to the lowest. Another learned potential relaxed 48 more starts. DFT relaxed 2 of the proposed structures.", "known_errors": ["Against 9 binding energies of H, O and small molecules on Ru, Rh and Ir, derived from measurements, the mean absolute error was 0.33 eV (29% of the mean size) in rev-vdW-DF2, 0.49 (43%) in r²SCAN+rVV10, 0.33 (29%) in optB88-vdW and 0.29 (25%) in RPBE. In rev-vdW-DF2, all of them were too strong. RPBE's error is mostly that of NH₃ and two alkanes, which it binds too weakly or not at all. In rev-vdW-DF2, 7 differences between them of over 0.2 eV (0.61 on average) were 25% off, and 100% had the right sign. So rev-vdW-DF2 missed our pass mark (0.2 eV and 25%, with differences under 50% off and 85% right in sign). Trends between faces are barely tested. No measured case had a halogen, a precursor or a large ligand, or was on Mo or a compound.", "A random 75 early fragments were searched again, about three times as hard and from another seed. In rev-vdW-DF2 that found a state over 0.1 eV lower (3% of a mean formation energy) in 6 of them, by at most 0.8 eV. The larger ones among them had had about 50 to 65 starts on PET-MAD, where later ones have 112."], "formation_energy_eV": {"reaction": "CH4(g) → CH* + 1.5 H2(g)", "rev-vdW-DF2": 0.59, "r²SCAN+rVV10": 0.6, "optB88-vdW": 0.66, "RPBE": 1.02, "range": "0.43 eV, 60% of their mean size (0.07 eV without RPBE)", "signs": "agree"}, "in_rev-vdW-DF2": {"bonded": "C to 3 Rh", "bonds_to_the_slab_Å": {"C1–Rh(s)": [1.97, 1.97, 1.97]}, "own_bonds_Å": {"C1–H2": 1.1}, "bader_charge_e": -0.28, "bader_charges_e": {"C1": -0.38, "H2": 0.1}, "work_function_eV": {"clean": 5.43, "with_it": 5.25}, "d_band_centre_of_the_bonded_atoms_when_clean_eV": -1.77, "largest_move_of_a_slab_atom_Å": 0.1, "wavenumbers_cm-1": "425 429 580 694 698 2956", "poses_and_their_eV_above_it_on_the_structures_mesh": [["C to 3 Rh", 0.0], ["C to 3 Rh", 0.09]], "structure_Å": "C1 0.00 0.00 1.22; H2 0.00 0.00 2.32; Rh(s) -1.40 -0.80 0.08; Rh(s) 1.39 -0.80 0.08; Rh(s) -0.01 1.61 0.08"}, "run_times": ["a search for a fragment's poses with the learned potential PET-MAD (66 atoms): 58 s on 16 vCPUs (AMD EPYC).", "relaxations with a learned potential, and not DFT (66 atoms): 4 s on one shared H100.", "rev-vdW-DF2 relaxation of a slab, 3 runs (64 to 66 atoms): 27 to 48 s each on 16 vCPUs (AMD EPYC).", "rev-vdW-DF2 single point on a slab, with a search for lower electronic states, 3 runs (64 to 66 atoms): 21 to 262 s each on 16 vCPUs (AMD EPYC).", "r²SCAN+rVV10 single point on a slab, with a search for lower electronic states, 2 runs (64 to 66 atoms): 103 to 121 s each on 16 vCPUs (AMD EPYC).", "optB88-vdW single point on a slab, with a search for lower electronic states, 2 runs (64 to 66 atoms): 37 to 43 s each on 16 vCPUs (AMD EPYC).", "RPBE single point on a slab, with a search for lower electronic states, 2 runs (64 to 66 atoms): 26 to 34 s each on 16 vCPUs (AMD EPYC).", "rev-vdW-DF2 force constants of an adsorbate by finite differences in the DFT code (66 atoms): 123 s on 16 vCPUs (AMD EPYC)."]}